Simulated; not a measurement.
{"formula": "ZrFe4Cu", "space_group": "F-43m", "property": "magnetic ground state among collinear orders", "method": {"name": "r²SCAN", "program": "dft", "known_error": "On metals of V to Ni other than oxides and halides in our tests, it told rightly whether a magnet has a net moment or is an antiferromagnet in 82 of 96, made strong magnets' net moments 14% too large on average, and gave moments to 13 of 22 that have no magnetic order. Its competing phases and elements may have used any of our builds. Put on one zero, their energies agreed within 0.13 meV per atom in nine of ten, but about one magnetic run in fifty ended in another state."}, "notes": ["The moments are spins alone, and a site's is that within a sphere whose radius is about 0.4 of its atom's shortest bond.", "Moments that are too large can reverse the polarisation's sign, as they do in iron.", "r²SCAN puts the magnetic metals Cr, Fe and Co too low in energy beside many of their compounds, so one that has been made can seem unstable, most of all where that element is among its competing phases.", "In our tests r²SCAN made most magnetic metals' net moments too large, a few by over half. A weak moment can be several times too large, and even a large one may not be real."], "caution": "Some of these results are doubtful; see the notes after them.", "structure": {"cell": {"a": 6.885}, "sites": [["Zr", "4a", 0, 0, 0], ["Fe", "16e", 0.6256, 0.6256, 0.6256], ["Cu", "4c", 0.25, 0.25, 0.25]], "relaxed_in": "r²SCAN", "starting_structure": "a calculated one from the Alexandria database"}, "values": {"magnetic_order": "ferrimagnetic", "kind_of_order_is_decided_in_this_method": true, "net_moment_μB_per_formula_unit": 8.92, "magnetisation_T": 1.27, "site_moments_μB": {"Zr": -0.59, "Fe": 2.57}, "spin_polarisation_at_fermi_level_percent": -18, "list_of_orders": [{"order": "parallel spins on Fe with Zr opposed", "energy_meV_per_magnetic_atom": 0}, {"order": "spins opposed in none of the Fe–Fe pairs at 2.42 Å and half at 2.45 Å", "energy_meV_per_magnetic_atom": 83}, {"order": "spins opposed in none of the Fe–Fe pairs at 2.42 Å and 2/3 at 2.45 Å", "energy_meV_per_magnetic_atom": 126}, {"order": "spins opposed in 2/3 of the Fe–Fe pairs at 2.42 Å and none at 2.45 Å", "energy_meV_per_magnetic_atom": 171}]}, "ground_state": {"method": "r²SCAN", "program": "dft", "energy_above_hull_meV_per_atom": 128}, "notes_on_the_results": {"notes": ["By their coarse meshes of k-points, the list's energies can be several meV off.", "The polarisation is averaged over about 0.1 eV, and is negative since it favours the minority spin.", "This is the lowest state found from nine collinear starts. The list's distances and energies, per Fe, are from rougher runs with fewer k-points, on the structure relaxed from parallel spins. With the two compared states relaxed and with the full k-points, the best other state whose large spins aren't parallel lies 79 meV per Fe higher. The list leaves out further states, from +174 up."]}}